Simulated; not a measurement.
{"formula": "KCeSeS", "space_group": "R3m", "property": "electric field gradients and quadrupole couplings", "method": {"name": "r²SCAN+rVV10", "program": "dft", "known_error": "In our tests on 74 crystals, none a known magnet or with a U, 83 quadrupole couplings lay typically 10% from the measured ones, but small ones can be far off, and in four salts with nearly degenerate d orbitals Fe's Mössbauer splittings were mostly 1.6 to 3 times too large."}, "notes": ["The gradients are for atoms at rest. Vzz is the tensor's principal value of largest size. A coupling is the size of eQVzz/h, for the isotope's tabulated quadrupole moment Q (Stone, IAEA, INDC(NDS)-0833, 2021).", "Spin–orbit coupling is left out, which can move the gradients at and beside Ce. In our tests it moved some heavy elements' by next to nothing, and Bi's in Bi₂Se₃ by over half.", "The gradients are those of the magnetic state, whose order, uneven filling of the orbitals or slight distortion can give a site a gradient or an asymmetry that the structure's symmetry forbids. Where it makes a site's atoms differ, the largest is given. An NQR line leaves out the hyperfine field of that order, which would split it.", "The remaining notes are on the crystal's structure and ground state.", "r²SCAN leaves the 4f electron of trivalent Ce at the Fermi level, which can make an insulator a metal. A partly filled 4f shell has several states in r²SCAN, and a calculation can end in one that is up to 0.1 eV per atom above the lowest.", "r²SCAN+rVV10 can choose the wrong magnetic order, or give one to a crystal that really has none."], "caution": "The crystal's structure or ground state is in some doubt; see the notes after the results.", "structure": {"cell": {"a": 4.253, "c": 22.896}, "sites": [["K", "3a", 0, 0, 0], ["Ce", "3a", 0, 0, 0.1649], ["Se", "3a", 0, 0, 0.572], ["S", "3a", 0, 0, 0.7657]], "relaxed_in": "r²SCAN+rVV10", "starting_structure": "a calculated one from the Alexandria database"}, "values": {"sites": {"K": {"Vzz_1e21_V_per_m2": -1.22, "asymmetry": 0.0, "Vzz_axis": "along c", "isotope": "39K", "quadrupole_coupling_size_MHz": 1.78, "highest_NQR_line_MHz": 0.889}, "Ce": {"Vzz_1e21_V_per_m2": null}, "Se": {"Vzz_1e21_V_per_m2": 0.88, "asymmetry": 0.0}, "S": {"Vzz_1e21_V_per_m2": 0.45, "asymmetry": 0.0, "isotope": "33S", "quadrupole_coupling_size_MHz": 0.76, "highest_NQR_line_MHz": 0.38}}}, "ground_state": {"method": "r²SCAN+rVV10", "program": "dft", "energy_above_hull_meV_per_atom": 45, "magnetic_order": "ferromagnetic", "kind_of_order_is_decided_in_this_method": false}, "notes_on_the_results": {"notes": ["In 10²¹ V/m², Vzz comes out as +3.81 (asymmetry 0.00) at Ce. That isn't given as a value, since the f shell may be partly filled, and this calculation can't be relied on for which of its orbitals are filled.", "The remaining notes are on the crystal's structure and ground state.", "The magnetic order is undecided, since the lowest states are too close to rank with confidence.", "Beside the open 4f shell of trivalent Ce, the gap in r²SCAN+rVV10 usually opens at the 4f levels, and one of this size was typically a third of HSE06's in our tests."]}, "run_times": {"this_property": ["r²SCAN+rVV10 single point with electric field gradients (4 atoms, 392 k-points, spin-polarised): 89 s on 4 vCPUs (Intel Xeon)."]}}